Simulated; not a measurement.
{"formula": "Fe2SnI8", "space_group": "C2/m", "property": "magnetocrystalline anisotropy and orbital moments", "method": {"name": "r²SCAN with spin–orbit coupling, in the projected form, by second variation", "program": "dft", "known_error": "On insulators with first-row d³ or high-spin d⁵ ions in our tests, it missed the measured anisotropy by up to 0.35 meV per magnetic atom. On eight of those in the DFT code, second variation missed by up to 0.13 meV, which was half of that crystal's measured value, and gave the wrong sign for one with a tiny anisotropy. r²SCAN has no unique form for spins that can tilt. On 60 random magnets with small cells, in the DFT code but with older PAW data and coarser k-meshes, the spin–orbit part in its multicollinear form, which we trust less, differed from the projected form's by a median of 21%, and had the other sign for 6. In the projected form, second variation came within 10% of self-consistent runs for 56 of the 58 of those that had both."}, "notes": ["These values belong to the calculated collinear order, which may well not be the real one, and another order would have others.", "The anisotropy is for 0 K, and includes the dipolar energy. We haven't tested the orbital moments against measurements.", "An element's sites are numbered as they come in the structure.", "The remaining notes are on the crystal's structure and ground state.", "In our tests on five chlorides and bromides, the gap in r²SCAN with a U was up to 1.5 eV too narrow.", "r²SCAN+U+rVV10 can choose the wrong magnetic order, or give one to a crystal that really has none."], "caution": "Some of these results are doubtful; see the notes after them.", "structure": {"cell": {"a": 14.996, "b": 8.537, "c": 7.058, "beta": 94.57}, "sites": [["Fe", "4i", 0.1782, 0, 0.6246], ["Sn", "2a", 0, 0, 0], ["I", "4i", 0.1799, 0, 0.2609], ["I", "4i", 0.3387, 0, 0.7569], ["I", "8j", 0.0912, 0.2398, 0.7398]], "relaxed_in": "r²SCAN+U+rVV10 (U = 2.5 eV on Fe)", "starting_structure": "a calculated one, made by putting other elements into a structure from the Materials Project or the Crystallography Open Database and relaxing it with the learned potential PET-OMat"}, "values": {"anisotropy_constant_MJ_per_m3": 0.21, "anisotropy_energy_meV_per_magnetic_atom": 0.29, "easy_axis": "[0.15 0 1]", "hard_axis": "[1 0 −0.54]", "direction_is_clear_of_the_known_error": false, "orbital_moments_μB": {"spins along [0.15 0 1]": {"Fe": 0.131, "I1": 0.025, "I2": 0.047, "I3": 0.028}, "spins along b": {"Fe": 0.132, "I1": 0.021, "I2": 0.041, "I3": 0.027}}}, "ground_state": {"method": "r²SCAN+U+rVV10", "program": "dft", "energy_above_hull_meV_per_atom": 116, "magnetic_order": "antiferromagnetic"}, "notes_on_the_results": {"notes": ["In the calculated order, spins are opposed in all of the Fe–Fe pairs at 5.15 Å and in all at 5.49 Å. The real crystal's pattern can be another.", "Spin–orbit coupling is added to the collinear state by second variation. In r²SCAN the spin moments within atomic spheres are Fe ±3.67, I1 ±0.11, I2 ±0.16, I3 ±0.12 μB. This calculation leaves out the U, so its moments and gap differ from the ground state's. Without spin–orbit coupling, and on a rough k-mesh, the gap is about 0.9 eV.", "The easiest direction comes out as [0.15 0 1]. Spins along b cost 0.294 meV per magnetic atom more, and along [1 0 −0.54], the hardest, 0.412. The barrier between the first two is K = 0.209 MJ/m³. In our tests on insulators semilocal functionals have missed by as much as this K, so which direction is easiest is in some doubt.", "In meV per magnetic atom, the energy along b less that along [0.15 0 1] is made of +0.283 from spin–orbit coupling in second variation and +0.011 from the dipolar fields between the atoms (without a sample's shape). Half the change in each element's spin–orbit energy is Fe −0.051, Sn −0.085, I +0.293. That splits what two elements cause together equally between them, and would add up to the first part if second order were exact. Here the shares add up to +0.158, which is far from it, so they are at best a rough guide to which element causes the anisotropy.", "Orbital moments are means over a site's atoms, projected on orthogonalised (Löwdin) atomic orbitals, in second variation, and positive where parallel to the atom's spin.", "The dipolar part is summed over the spin density of the run without spin–orbit coupling. It leaves out each atom's field on itself, taking an atom to be all the points that lie nearest to it. With touching spheres as the atoms, it would be +0.010 meV per magnetic atom, in place of +0.011.", "In its projected form, r²SCAN sees the spin density only along the direction that is being tested, so a tilt of the spins away from that direction has no exchange field.", "The finest k-mesh has 256 points, with a smearing of 0.05 eV. The directions are compared by their free energies at that smearing. The PAW data and the cutoff, of 561 eV, are the defaults of the DFT code."]}, "run_times": {"this_property": ["r²SCAN single point, 2 runs (11 atoms, spin-polarised): 30 s (32 k-points) and 38 s (30 k-points) on 4 vCPUs (Intel Xeon).", "NumPy and SciPy, dipolar sum over the spin density: 13 s on 4 vCPUs (Intel Xeon).", "r²SCAN single point with force-theorem magnetic anisotropy, continued from the converged state, 2 runs (11 atoms, 32 k-points, spin-polarised): 2.3 min and 6.3 min (256-point k-mesh for the non-self-consistent bands) on 4 vCPUs (Intel Xeon).", "Together these used 40 vCPU-minutes."]}}